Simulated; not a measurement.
{"formula": "Cd3ZnTe4", "space_group": "I-42m", "property": "point defect", "of": {"defect": "interstitial H"}, "method": {"name": "HSE06 supercell at one k-point, with the atoms held where r²SCAN+rVV10 left them after a search in PBEsol, and corrected for its size", "program": "VASP 6.6.1, with our DFT code for the band gap and the permittivities, and pydefect 0.10.1 for the correction", "known_error": "Hydrogen's levels were 0.09 eV from measured ones on average in eight semiconductors."}, "notes": ["Charges from +1 to −1 were calculated, in a supercell of 48 atoms whose images lie 12.0 Å apart. There, at one mean-value k-point, away from Γ, VASP relaxed ten defect structures with PBEsol, and then, with r²SCAN+rVV10, the best at each charge that the defect held. A relaxation stops, often at its first step in the second functional, once it is predicted to gain under 4 meV more in the first or 8 meV in the second, and that gain is counted. One that runs out of steps may have up to 50 meV left. The size correction (after Kumagai and Oba) uses a static permittivity of 10.4 to 10.5 by axis.", "Only its likeliest places were calculated, so a lower one may have been missed. Only the nearest neighbours are listed, so longer bonds may be left out.", "The remaining notes are on the crystal's structure and ground state.", "The gap in r²SCAN+rVV10 is typically 20 to 30% too narrow, by our tests.", "With spin–orbit coupling a gap in r²SCAN+rVV10 is usually too narrow, so it needn't be nearer the real one than the gap without."], "values": {"host_band_gap_eV": 1.71, "stable_charges": [1, -1], "transition_levels": [{"charges": "+1/-1", "above_valence_band_eV": 1.18, "below_conduction_band_eV": 0.53}]}, "structure": {"cell": {"a": 6.409, "c": 12.79}, "sites": [["Cd", "2a", 0, 0, 0], ["Cd", "4d", 0, 0.5, 0.25], ["Zn", "2b", 0, 0, 0.5], ["Te", "8i", 0.2377, 0.2377, 0.3803]], "relaxed_in": "r²SCAN+rVV10", "starting_structure": "a calculated one from the Alexandria database"}, "ground_state": {"method": "r²SCAN+rVV10", "program": "our DFT code", "energy_above_hull_meV_per_atom": 4, "magnetic_order": "none"}, "notes_on_the_results": {"notes": ["VASP then ran HSE06 on four of the defect's structures and on the perfect cell, with the atoms held. Those are the states that were stable in r²SCAN or might become so, and the hybrid hasn't tested any other charge. The valence-band top is the perfect cell's highest level, moved by r²SCAN's step from its k-point to the true top, and the gap of 1.7 eV is HSE06's by our DFT code. These values leave out spin–orbit coupling, which narrows the ground state's gap by 0.27 eV.", "As the Fermi level rises through the gap, the defect's charge goes from +1 to −1. (+1/−1) lies 1.18 eV above the valence-band top and 0.53 eV below the conduction-band bottom. It takes more than one electron at once (negative U), and there the charge 0 lies 0.49 eV higher.", "Counting from the valence-band top, the study from r²SCAN+rVV10's energies, in the same gap, has (+1/−1) at 1.01 eV.", "At a charge of +1, it has 1 Te at 1.69 Å. At a charge of −1, it has 1 Zn at 1.62 Å, and one Zn atom has moved 1.4 Å towards it."]}, "run_times": {"this_property": ["Our DFT code, r²SCAN single point, 2 runs (8 atoms): 5 s (32 k-points) and 12 s (147 k-points) on 4 vCPUs (Intel Xeon).", "Our DFT code, r²SCAN single point with band energies, 3 runs (8 atoms): from 6 s (32 k-points, bands at 3 k-points) to 19 s (32 k-points, bands at 39 k-points) on 4 vCPUs, summing to 40 s.", "Our DFT code, HSE06 single point (8 atoms, 75 k-points): 46 s on 16 vCPUs (Intel Xeon).", "Our DFT code, r²SCAN DFPT Γ-point phonons, permittivity and Born charges with their ground state (8 atoms, 5×5×5 k-mesh, 7×7×7 k-mesh for the density and further k-points of its own for the field's response): 4.1 min on 4 vCPUs (Intel Xeon 6975P-C).", "pydefect, finite-size charge corrections, 17 runs: 2 to 4 s each on 4 vCPUs, summing to 48 s.", "Its runs, timed or not, include those on the perfect crystal, and the semilocal search for the defect's structures."]}}